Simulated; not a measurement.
{"material": "amorphous Si oxynitride with 25% N", "nominal_atomic_percent": {"N": 16.0, "O": 48.0, "Si": 36.0}, "how_its_cells_were_made": "The learned potential PET-MAD-S 1.6 cooled 6 melts of about 100 atoms (starting temperature 4000 to 4400 K) at 89 to 96 K/ps, with its pressure corrected to DFT's, to 45% of their starting temperature, and then to 300 K in a few ps. VASP, in r²SCAN+rVV10 without spin, then relaxed each glass's atoms and volume at 0 K. Springs kept the hot anions from pairing. So fast a quench leaves more disorder than a real glass has, and the composition may really crystallise or unmix.", "cell": "Number 5 of 6. One cell's values scatter about the glass's.", "atoms_in_the_cell": {"N": 16, "O": 48, "Si": 36}, "structure": {"method": "A learned potential's quench, last relaxed in r²SCAN+rVV10 by our DFT code.", "cubic_cell_side_angstrom": 11.218, "positions_angstrom": {"N": [[8.21, 4.38, 6.24], [3.19, 7.38, 1.69], [5.63, 3.94, 4.84], [10.82, 0.28, 6.82], [1.1, 6.53, 3.49], [2.89, 10.18, 5.26], [3.58, 5.38, 3.58], [5.31, 6.92, 5.39], [4.2, 8.84, 10.74], [10.3, 7.71, 8.27], [5.81, 9.63, 6.16], [3.75, 4.32, 9.43], [1.32, 5.61, 8.07], [4.51, 5.79, 0.47], [4.38, 0.94, 4.84], [1.51, 4.32, 5.46]], "O": [[8.73, 7.1, 6.04], [0.2, 9.89, 9.36], [4.36, 1.75, 9.16], [10.34, 6.16, 1.75], [7.43, 8.34, 4.19], [11.21, 10.71, 4.1], [11.22, 0.07, 1.41], [1.99, 10.36, 7.68], [8.01, 3.04, 3.88], [8.62, 6.1, 10.95], [6.67, 2.02, 5.91], [9.38, 9.58, 5.62], [7.0, 1.74, 9.93], [5.87, 10.17, 8.97], [6.71, 9.4, 0.14], [8.1, 6.16, 8.44], [1.72, 1.67, 5.04], [10.01, 7.88, 3.79], [10.84, 7.68, 10.92], [9.81, 5.37, 4.18], [8.77, 8.2, 1.26], [2.14, 3.08, 7.89], [9.03, 9.35, 10.16], [1.45, 3.74, 3.11], [3.84, 5.86, 7.46], [10.99, 3.23, 7.19], [9.04, 0.75, 4.69], [7.88, 8.85, 7.76], [2.19, 0.23, 2.96], [9.1, 1.75, 8.33], [10.62, 2.7, 4.45], [8.66, 10.81, 1.17], [6.36, 4.99, 9.94], [9.53, 1.54, 10.89], [5.05, 9.42, 3.87], [10.71, 5.82, 6.49], [2.74, 6.8, 9.96], [5.2, 3.03, 0.07], [1.08, 9.08, 2.37], [5.17, 0.26, 11.11], [8.69, 3.82, 9.79], [5.71, 7.66, 8.01], [1.07, 8.1, 6.54], [5.74, 6.13, 2.92], [3.53, 8.34, 7.0], [0.47, 1.21, 8.87], [4.35, 2.86, 6.88], [9.53, 1.83, 2.24]], "Si": [[9.33, 5.4, 5.74], [2.7, 0.52, 4.51], [4.29, 6.08, 2.12], [2.89, 5.68, 8.81], [9.76, 0.77, 1.07], [7.27, 3.45, 5.28], [4.61, 7.15, 6.95], [0.79, 10.68, 2.68], [1.99, 5.07, 3.96], [4.65, 10.44, 5.14], [10.15, 10.98, 5.34], [2.3, 9.23, 6.57], [5.12, 2.38, 5.57], [8.7, 7.47, 7.74], [3.73, 7.37, 11.16], [8.26, 9.47, 0.38], [10.59, 6.46, 3.3], [8.54, 2.21, 9.77], [9.27, 2.08, 3.8], [1.15, 4.13, 7.14], [0.96, 2.99, 4.5], [4.97, 4.52, 10.64], [5.39, 9.93, 10.56], [3.69, 2.98, 8.35], [6.27, 9.19, 7.78], [5.95, 8.44, 4.83], [8.88, 8.3, 4.84], [7.93, 5.25, 9.77], [1.85, 7.72, 2.55], [9.63, 7.01, 0.58], [0.59, 10.95, 8.2], [0.34, 6.88, 7.4], [5.14, 5.49, 4.35], [10.6, 1.76, 7.75], [5.44, 1.67, 10.4], [10.43, 8.68, 9.69]]}}, "density": {"method": "The volume that VASP's r²SCAN+rVV10 gave after the learned potential's quench.", "known_error": "It was 4% from the measured density (root mean square) in 45 oxide glasses and dense films.", "g_per_cm3": 2.36}, "thermal_conductivity": {"method": "Calculated by the harmonic theory of Allen and Feldman, in r²SCAN+rVV10 without spin, by our plane-wave PAW DFT code. That relaxed the cell's atoms again at its volume, to 0.003 eV/Å, and found its force constants by perturbation theory, at 500 eV and Γ. They were interpolated to 4×4×4 wavevectors, with the long-ranged forces of the Born charges. A mode's diffusivity sums its couplings to the others by the heat flux, and we gave that sum's delta function a Gaussian's standard deviation of 1.6 meV, which is four spacings of the lower half of the modes. The modes have Bose–Einstein statistics, and the structure is frozen at every temperature. Anharmonicity, the long free paths of sound waves, any electrons' heat and a film's interfaces are left out.", "known_error": "It usually reads low, and it failed its check on films. For about 55 bulk oxide glasses at room temperature, it gave a median 0.8 of the measured value, and 0.65 to 1.1 for eight in ten. About a quarter of those were measured as diffusivities, which we multiplied by our own heat capacities. For 19 oxide and nitride films the median was 0.8 too, but that range was 0.5 to 1.6, and it predicted the changes between one laboratory's films no better than assuming none. In–Zn and In–Ga–Zn oxides read 0.45 to 0.75, and no oxide of Hf or Zr could be checked. Other temperatures are nearly unchecked, and the cold values can be much lower still, as Si₃N₄'s was at 100 K.", "at_300_k_w_per_m_k": 0.974, "along_x_y_and_z_at_300_k_w_per_m_k": [0.97, 1.13, 0.826], "by_temperature_w_per_m_k": {"100 K": 0.441, "150 K": 0.642, "200 K": 0.787, "250 K": 0.893, "300 K": 0.974, "400 K": 1.09, "500 K": 1.16, "600 K": 1.2}}, "dielectric_response": {"method": "Perturbation theory in r²SCAN+rVV10 by our DFT code, on a shifted 2×2×2 mesh, with the ions' part from the harmonic modes at Γ. One soft mode can dominate that part in a cell.", "known_error": "These weren't themselves checked against measurements. In 356 oxide cells both constants were a median 2% above those of a method in VASP, whose static constant erred by about 25% against measured oxides. That one was 1.6 to 1.8 times too high for five of nine films with much La or Zr, and only 0.4 to 0.6 of the four highest measured constants, those of Nb₂O₅, SrTa₂O₆, LaLuO₃ and a bismuth borate.", "electronic_dielectric_constant": 2.51, "static_dielectric_constant": 4.55, "mean_born_charges_e": {"N": -2.01, "O": -1.69, "Si": 3.15}}, "run_times": ["r²SCAN+rVV10 relaxation, perturbation theory with a field and Allen–Feldman sums in our DFT code (100 atoms): 392 s on 16 vCPUs (AMD EPYC)."]}